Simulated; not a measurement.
{"formula": "MgV2Co3Sb3", "space_group": "Cc", "property": "relaxed structure and formation energy", "method": {"name": "r²SCAN", "program": "dft", "known_error": "On compounds other than oxides and halides in our tests, it missed measured formation enthalpies by 0.06 eV per atom and volumes by 1.6% on average. Its competing phases and elements may have used one too. Put on one zero, their energies agreed within 0.13 meV per atom in nine of ten, but about one magnetic run in fifty ended in another state."}, "notes": ["A learned potential took the relaxation's first steps, and DFT finished it. No distortion of lower symmetry was looked for, except any that an order of spins or orbitals brings, so the crystal may be unstable against one.", "The values with spin–orbit coupling rest on a further run, with no atom moved. All the others leave it out.", "The hull is built from a list of measured and predicted phases of these elements, in the same method. Most of those were relaxed by a learned potential and then loosely by DFT, which in a few left the potential's cell as it was.", "In our tests the cohesive energies of 22 transition metals missed by 0.4 eV per atom on average, and a compound carries its elements' errors in proportion.", "A label such as V1 counts that element's sites, in the structure's order.", "Our list of phases has no other structure of this formula, so none was compared.", "r²SCAN puts the magnetic metals Cr, Fe and Co too low in energy beside many of their compounds, so one that has been made can seem unstable, most of all where that element is among its competing phases. In our tests, the formation energies of CoSb, Co₂P, Zr₂Co, HfCo₂, FeGe, FeSi and Cr₃Si lay about 0.1 to 0.2 eV per atom above measured ones, but those of Pt's alloys with Cr or Fe (CrPt₃, FePt, FePt₃ and Fe₃Pt) lay about as far below."], "caution": "Some of these results are doubtful; see the notes after them.", "values": {"formation_energy_eV_per_atom": -0.286, "energy_above_hull_meV_per_atom": 0, "cohesive_energy_eV_per_atom": 3.94, "band_gap_eV": 0.82, "gap_is_direct": false, "least_direct_gap_eV": 0.84, "density_g_per_cm3": 7.52, "volume_Å3_per_atom": 16.4, "magnetic_order": "none", "formation_energy_with_spin_orbit_eV_per_atom": -0.284, "band_gap_with_spin_orbit_eV": 0.81, "least_direct_gap_with_spin_orbit_eV": 0.84, "dimensions_of_bonding": 3, "is_polar": true, "nearest_neighbours_Å": {"V–Co": 2.36, "Co–Sb": 2.43, "Mg–Co": 2.61}, "neighbours": {"Mg": "4 Co (1 at 2.61, 2 at 2.66 and 1 at 2.67 Å) and 6 Sb at 2.85 to 2.90 Å", "V1 and V2": "4 Co at 2.36 to 2.51 Å and 6 Sb at 2.87 to 2.97 Å", "Co1 and Co2": "4 Sb at 2.43 to 2.56 Å, 3 V at 2.46 to 2.51 Å and 1 Mg at 2.66 to 2.67 Å", "Co3": "2 V at 2.36 Å, 4 Sb at 2.46 to 2.62 Å and 2 Mg at 2.61 and 2.66 Å", "Sb1 and Sb2": "4 Co at 2.43 to 2.60 Å, 2 Mg at 2.85 to 2.90 Å and 4 V at 2.87 to 2.97 Å", "Sb3": "4 Co at 2.43 to 2.62 Å, 2 Mg at 2.86 and 2.90 Å and 4 V (1 at 2.91, 2 at 2.94 and 1 at 2.97 Å)"}, "shortest_distances_of_other_pairs_Å": {"Co–Co": 3.85}, "lowest_mixture_of_other_formulas": [{"formula": "V4Co5Sb5", "space_group": "I-4", "share_of_atoms": 0.726, "formation_energy_eV_per_atom": -0.235, "structure_is_from": "OQMD"}, {"formula": "Mg3Sb2", "space_group": "Ia-3", "share_of_atoms": 0.185, "formation_energy_eV_per_atom": -0.517, "structure_is_from": "the Materials Project"}, {"formula": "Co", "share_of_atoms": 0.059}, {"formula": "VCo", "space_group": "Pm-3m", "share_of_atoms": 0.03, "formation_energy_eV_per_atom": -0.155, "structure_is_from": "the Materials Project"}], "energy_above_that_mixture_meV_per_atom": -15}, "structure": {"cell": {"a": 7.123, "b": 12.322, "c": 7.137, "beta": 109.56}, "sites": [["Mg", "4a", 0, 0.0841, 0], ["V", "4a", 0.0009, 0.2497, 0.4914], ["V", "4a", 0.4909, 0.0842, 0.4917], ["Co", "4a", 0.1033, 0.416, 0.3605], ["Co", "4a", 0.1278, 0.2599, 0.8604], ["Co", "4a", 0.1396, 0.0962, 0.3879], ["Sb", "4a", 0.2414, 0.0825, 0.7526], ["Sb", "4a", 0.2505, 0.2542, 0.2382], ["Sb", "4a", 0.2506, 0.4207, 0.7409]], "relaxed_in": "r²SCAN", "before_relaxation": {"source": "a calculated one from the Open Quantum Materials Database", "space_group": "Cc", "cell": {"a": 7.153, "b": 12.367, "c": 7.155, "beta": 109.56}, "sites": [["Mg", "4a", 0, 0.0842, 0], ["V", "4a", 0.0009, 0.2497, 0.4926], ["V", "4a", 0.4919, 0.0841, 0.4927], ["Co", "4a", 0.1041, 0.416, 0.3617], ["Co", "4a", 0.1281, 0.2596, 0.8617], ["Co", "4a", 0.1391, 0.0957, 0.3876], ["Sb", "4a", 0.2422, 0.0826, 0.7535], ["Sb", "4a", 0.251, 0.2542, 0.2395], ["Sb", "4a", 0.2508, 0.4207, 0.742]]}}, "notes_on_the_results": {"notes": ["The formation energy is relative to hcp Mg, bcc V, ferromagnetic fcc Co (lower in r²SCAN than its usual form) and rhombohedral Sb.", "The Mg₃Sb₂ in the mixture lies 21 meV per atom below its usual form, which is in space group P-3m1 (COD 1539534).", "The relaxed crystal is itself among the listed phases, one from OQMD.", "No moments survive from a start with parallel spins.", "The band gap is indirect, from a point near k = (0.63, 0.04, −0.05) to the zone-boundary point k = (0, 1, 0). The least direct gap lies at the zone-boundary point k = (0, 1, 0). Here k is in the reciprocal axes of the conventional cell.", "Without spin–orbit coupling, a narrow gap in r²SCAN of a compound of Sb, Te, Hg or Tl can be too wide as well as too narrow."]}, "run_times": {"relaxation_and_ground_state": ["The learned potential PET-OMat, first guess at the structure, which DFT may not use (18 atoms): 7 s on 4 vCPUs (Intel Xeon).", "r²SCAN single point, 2 runs (18 atoms): 27 s (36 k-points) and 82 s (32 k-points, spin-polarised) on 4 vCPUs (AMD EPYC).", "r²SCAN single point, 2 runs (18 atoms): 30 s (135 k-points) and 31 s (192 k-points) on 16 vCPUs (AMD EPYC).", "r²SCAN relaxation (18 atoms, 4×4×4 k-mesh, 5 steps): 18 s on 16 vCPUs (AMD EPYC).", "r²SCAN single point with band energies, 2 runs (18 atoms, 84 k-points): 18 s (bands at 23 k-points) and 58 s (bands at 152 k-points) on 16 vCPUs (AMD EPYC).", "r²SCAN+SOC single point with band energies (18 atoms, 36 k-points, bands at 10 k-points): 40 s on 16 vCPUs (AMD EPYC).", "Together these used 60 vCPU-minutes."]}}